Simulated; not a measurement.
{"formula": "PdAsO4", "space_group": "Pnc2", "property": "band gap", "method": {"name": "HSE06, without phonons or spin–orbit coupling", "program": "dft", "known_error": "In our one test on a magnet of a 4d or 5d metal HSE06's gap was about 2 eV wider than the measured one, and in 44 magnetic insulators of 3d metals it missed by 0.7 eV on average."}, "notes": ["Whether the gap is direct is judged in the zone of the magnetic cell, which is twice as large as the crystal's primitive cell and folds its bands.", "The remaining notes are on the crystal's structure and ground state.", "r²SCAN can choose the wrong magnetic order, or give one to a crystal that really has none."], "caution": "Some of these results are doubtful; see the notes after them.", "values": {"band_gap_eV": 1.36, "gap_type": "indirect", "least_direct_gap_eV": 1.43, "sizes_of_the_largest_moments_within_atomic_spheres_μB": {"Pd": 0.57}}, "structure": {"cell": {"a": 5.223, "b": 4.351, "c": 5.316}, "sites": [["Pd", "2a", 0, 0, 0], ["As", "2b", 0.5, 0, 0.2957], ["O", "4c", 0.2001, 0.2152, 0.26], ["O", "4c", 0.3594, 0.7493, 0.5354]], "relaxed_in": "r²SCAN", "starting_structure": "a calculated one from the Alexandria database"}, "ground_state": {"method": "r²SCAN", "program": "dft", "energy_above_hull_meV_per_atom": 105, "band_gap_eV": 0.07, "magnetic_order": "antiferromagnetic"}, "notes_on_the_results": {"notes": ["HSE06 can hold up moments and open a false gap in a compound of a 4d or 5d metal that is really a metal, as many ruthenates and molybdates are."]}, "run_times": {"this_property": ["HSE06 single point with band energies, 4 runs (24 atoms, 32 k-points, spin-polarised): from 44 s (bands at 4 k-points) to 75 s (bands at 8 k-points) on 16 vCPUs (AMD EPYC), summing to 4.4 min."]}}